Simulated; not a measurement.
{"formula": "SrCa3Hf4O12", "space_group": "Pm", "property": "point defect", "of": {"defect": "Al on Hf's site", "site": ["Hf", "2c", 0.9896, 0.2522, 0.4565]}, "method": {"name": "HSE06 supercell at one k-point, with the atoms held where r²SCAN left them after a search in PBEsol, and corrected for its size", "program": "VASP 6.6.1, with our DFT code for the band gap and the permittivities, and pydefect 0.10.1 for the correction", "known_error": "Only two deep acceptors' levels were checked, which were 0.06 and 0.13 eV deeper than measured; it binds localised holes less deeply than our study in r²SCAN, by up to 2 eV in the widest gaps."}, "notes": ["This Al has no valence electron left to give once the defect's charge is −1, so at +1 the further holes are on the host's atoms. Only the nearest neighbours are listed, so longer bonds may be left out.", "The remaining notes are on the crystal's structure and ground state.", "The gap in r²SCAN is typically 20 to 30% too narrow, by our tests."], "caution": "Some of these results are doubtful; see the notes after them.", "values": {"host_band_gap_eV": 6.07, "stable_charges": [2, 1, -1], "transition_levels": [{"charges": "+2/+1", "above_valence_band_eV": 0.96, "below_conduction_band_eV": 5.11}, {"charges": "+1/-1", "above_valence_band_eV": 1.24, "below_conduction_band_eV": 4.83}]}, "structure": {"cell": {"a": 5.61, "b": 8.022, "c": 5.752, "beta": 89.91}, "sites": [["Sr", "1a", -0.0015, 0, -0.0039], ["Ca", "1a", 0.4754, 0, 0.5063], ["Ca", "1b", 0.4986, 0.5, 0.415], ["Ca", "1b", 0.9782, 0.5, 0.9064], ["Hf", "2c", 0.4884, 0.2531, 0.9591], ["Hf", "2c", 0.9896, 0.2522, 0.4565], ["O", "1a", 0.5664, 0, 0.9201], ["O", "1a", 0.8894, 0, 0.4405], ["O", "1b", 0.0891, 0.5, 0.4894], ["O", "1b", 0.3858, 0.5, 1.0015], ["O", "2c", 0.1965, 0.2093, 0.7491], ["O", "2c", 0.2914, 0.1982, 0.2582], ["O", "2c", 0.6947, 0.3063, 0.6648], ["O", "2c", 0.7904, 0.3024, 0.1591]], "relaxed_in": "r²SCAN", "starting_structure": "a calculated one from the Materials Project"}, "ground_state": {"method": "r²SCAN", "program": "our DFT code", "energy_above_hull_meV_per_atom": 8, "magnetic_order": "none"}, "notes_on_the_results": {"notes": ["Charges from +3 to −1 were calculated, in a supercell of 80 atoms whose images lie 11.2 Å apart. There, at one mean-value k-point, away from Γ, VASP relaxed 18 defect structures with PBEsol, and then, with r²SCAN, the best at each charge that the defect held. A relaxation stops, often at its first step in the second functional, once it is predicted to gain under 4 meV more in the first or 8 meV in the second, and that gain is counted. One that runs out of steps may have up to 50 meV left. The size correction (after Kumagai and Oba) uses a static permittivity of 24 to 37 by axis. Of two sites it is on the one that is lowest at a charge of −1, by 0.01 eV in PBEsol. Its other charges were started only there, and on another site its levels may differ.", "VASP then ran HSE06 on five of the defect's structures and on the perfect cell, with the atoms held. Those are the states that were stable in r²SCAN or might become so, and the hybrid hasn't tested any other charge. The valence-band top is the perfect cell's highest level, moved by r²SCAN's step from its k-point to the true top, and the gap of 6.1 eV is HSE06's by our DFT code. These values leave out spin–orbit coupling, which narrows the ground state's gap by 0.08 eV.", "As the Fermi level rises through the gap, the defect's charge goes from +2 to +1, then −1. (+2/+1) lies 0.96 eV above the valence-band top and 5.11 eV below the conduction-band bottom. (+1/−1) lies 1.24 eV above the valence-band top and 4.83 eV below the conduction-band bottom. It takes more than one electron at once (negative U), and there the charge 0 lies 0.32 eV higher.", "Counting from the valence-band top, the study from r²SCAN's energies, in the same gap, has (+2/0) unsettled at 0.98 eV; (0/−1) at 1.28 eV. That study's energy at a charge of 0 isn't plain r²SCAN's, whose self-interaction tends to spread a carrier. The trapped hole's energy is taken from its orbital, as calculated in the same structure without that carrier.", "At a charge of −1, it has 6 O at 1.96 to 2.02 Å, where Hf had 6 O at 2.07 to 2.10 Å. At a charge of +1, it has 6 O at 1.84 to 2.09 Å, where Hf had 6 O at 2.07 to 2.10 Å, and lies 0.3 Å off the site, and one O atom has moved 1.0 Å off its site, and two O have formed a bond of 1.53 Å. At a charge of +2, with one unpaired electron and 65% of the atoms' spin on one O, it has 5 O at 1.79 to 2.07 Å, where Hf had 6 O at 2.07 to 2.10 Å (of which 1 O is now 2.29 Å away), and lies 0.4 Å off the site, and one O atom has moved 1.2 Å off its site, and two O have formed a bond of 1.46 Å.", "At a charge of +1, HSE06 leaves a force of 0.9 eV/Å, net of any in the perfect cell, on an atom, so that state might gain up to some tenths of an eV by relaxing. With self-interaction taken out, the study in r²SCAN traps a hole 1.28 eV from the valence-band top, at a charge of 0. Methods can differ by half an eV or more on such a carrier, even on one structure.", "HSE06 often makes so wide a gap too narrow, by a few tenths of an eV or, in the widest, by over 2 eV, so levels may lie further from one edge or both than is given, and one just inside the true gap may be missed."]}, "run_times": {"this_property": ["Our DFT code, r²SCAN single point (20 atoms, 36 k-points): 23 s on 4 vCPUs (Intel Xeon).", "Our DFT code, HSE06 single point with band energies (20 atoms, 24 k-points, bands at 1 k-point): 90 s on 16 vCPUs (Intel Xeon).", "Our DFT code, r²SCAN single point with band energies (20 atoms, 84 k-points, bands at 4 k-points): 39 s on 4 vCPUs (Intel Xeon).", "Our DFT code, r²SCAN DFPT Γ-point phonons, permittivity and Born charges with their ground state (20 atoms, 36 k-points, further k-points of its own for the field's response): 93 s on 16 vCPUs (AMD EPYC).", "pydefect, finite-size charge corrections, 30 runs: 2 to 3 s each on 4 vCPUs (AMD EPYC), summing to 66 s.", "Its runs, timed or not, include those on the perfect crystal, and the semilocal search for the defect's structures."]}}